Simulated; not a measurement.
{"formula": "KAl3(SO4)2(OH)6", "space_group": "R-3m", "property": "sound speeds, the Debye temperature, and rough estimates of the thermal conductivity", "method": {"name": "Christoffel's equation for sound, starting from the crystal as relaxed in revTPSS", "program": "VASP 6.6.1", "run_in": "revTPSS", "by_quantity": ["Debye temperature, longitudinal speed of sound, transverse speed of sound: revTPSS, from the elastic constants"], "in_general": "The elastic constants, from strained cells in the ground state's own method, give the speeds and the Debye temperature. Cahill's model gives the conductivity of a glass, and Slack's formula a rough one for the crystal, with no scattering calculated and the anharmonicity guessed from Poisson's ratio. In our test on 51 measured crystals, with r²SCAN's elastic constants, Slack's was typically off by a factor of 2.6, either way. The ground state's own program gives the stresses. Our own scripts fit the elastic constants to them, and apply the published formulas."}, "structure": {"cell": {"a": 7.036, "c": 17.485}, "sites": [["K", "3a", 0, 0, 0], ["Al", "9d", 0.5, 0, 0.5], ["H", "18h", 0.1376, 0.8624, 0.5541], ["S", "6c", 0, 0, 0.3019], ["O", "6c", 0, 0, 0.3857], ["O", "18h", 0.1154, 0.8846, 0.7273], ["O", "18h", 0.126, 0.874, 0.1401]], "relaxed_in": "revTPSS", "starting_structure": "a measured one from the Crystallography Open Database"}, "values": {"longitudinal_sound_speed_of_a_polycrystal_in_km/s": 6.45, "shear_sound_speed_of_a_polycrystal_in_km/s": 4.08, "Debye_mean_of_the_sound_speeds_in_km/s": 4.37, "highest_sound_speed_in_any_direction_in_km/s": 7.92, "lowest_sound_speed_in_any_direction_in_km/s": 3.58, "acoustic_impedance_of_a_polycrystal_in_MRayl": 17.8, "Debye_temperature_from_the_elastic_constants_in_K": 611, "least_lattice_thermal_conductivity_at_300_K_by_Cahill's_model_in_W/(m_K)": 1.44, "lattice_thermal_conductivity_at_300_K_by_Slack's_formula_in_W/(m_K)": 7.3}, "notes_on_the_results": {"notes": ["Sound, from the elastic constants by VASP's revTPSS: in a polycrystal 6.45 km/s lengthwise and 4.08 in shear, from a bulk modulus of 53.4 GPa, a shear modulus of 45.9 GPa and a density of 2.75 g/cm³. Its acoustic impedance is 17.8 MRayl.", "The three waves' speeds in km/s are 7.91, 4.89 and 3.62 along a; 4.57, 3.64 and 3.64 along c. Over all directions they range from 3.58 to 7.92.", "Debye temperature: 611 K, from a mean speed of 4.37 km/s, which is over the single crystal's directions and weights the slowest waves most.", "Cahill's model gives 1.44 W/(m K) at 300 K for the conductivity that its lattice would have as a glass, which is roughly the least that it could have.", "Slack's formula gives 7.3 W/(m K) at 300 K, for 26 atoms in the primitive cell and a Grüneisen parameter of 1.16, which is only guessed from Poisson's ratio, 0.17. No scattering of phonons was calculated."]}, "run_times": {"this_calculation": ["The learned potential PET-OMat, finite-difference Hessian to precondition DFT's relaxation, 5 runs (26 atoms): 15 s each on 4 vCPUs (AMD EPYC), summing to 75 s.", "VASP, revTPSS relaxation in a fixed cell for the elastic constants, 5 runs (26 atoms, 4×4×4 k-mesh): from 3.0 min (2 steps) to 13 min (6 steps) on 16 vCPUs, summing to 42 min.", "Together these used 11 vCPU-hours."]}}